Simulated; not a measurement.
{"formula": "In", "space_group": "I4/mmm", "property": "sound speeds, the Debye temperature, and rough estimates of the thermal conductivity", "method": {"name": "Christoffel's equation for sound, starting from the crystal as relaxed in revPBE", "program": "dft", "run_in": "revPBE", "by_quantity": ["Debye temperature, longitudinal speed of sound, transverse speed of sound: revPBE, from the elastic constants"], "in_general": "The elastic constants, from strained cells in the ground state's own method, give the speeds and the Debye temperature. Cahill's model gives the conductivity of a glass, and Slack's formula a rough one for the crystal, with no scattering calculated and the anharmonicity guessed from Poisson's ratio. In our test on 51 measured crystals, with r²SCAN's elastic constants, Slack's was typically off by a factor of 2.6, either way. The ground state's own program gives the stresses. Our own scripts fit the elastic constants to them, and apply the published formulas."}, "values": {"longitudinal_sound_speed_of_a_polycrystal_in_km/s": 2.37, "shear_sound_speed_of_a_polycrystal_in_km/s": 0.78, "Debye_mean_of_the_sound_speeds_in_km/s": 0.88, "highest_sound_speed_in_any_direction_in_km/s": 2.48, "lowest_sound_speed_in_any_direction_in_km/s": 0.56, "acoustic_impedance_of_a_polycrystal_in_MRayl": 15.9, "Debye_temperature_from_the_elastic_constants_in_K": 86, "least_lattice_thermal_conductivity_at_300_K_by_Cahill's_model_in_W/(m_K)": 0.23, "lattice_thermal_conductivity_at_300_K_by_Slack's_formula_in_W/(m_K)": null}, "structure": {"cell": {"a": 3.372, "c": 4.999}, "sites": [["In", "2a", 0, 0, 0]], "relaxed_in": "revPBE", "starting_structure": "a measured one from the Crystallography Open Database"}, "notes_on_the_results": {"notes": ["Sound, from the elastic constants by the DFT code's revPBE: in a polycrystal 2.37 km/s lengthwise and 0.78 in shear, from a bulk modulus of 32.2 GPa, a shear modulus of 4.1 GPa and a density of 6.71 g/cm³. Its acoustic impedance is 15.9 MRayl.", "The three waves' speeds in km/s are 2.48, 0.87 and 0.65 along a; 2.29, 0.87 and 0.87 along c. Over all directions they range from 0.56 to 2.48.", "Debye temperature: 86 K, from a mean speed of 0.88 km/s, which is over the single crystal's directions and weights the slowest waves most.", "Cahill's model gives 0.23 W/(m K) at 300 K for the conductivity that its lattice would have as a glass, which is roughly the least that it could have.", "In revPBE it is a metal, whose electrons carry and scatter heat, so Slack's estimate is left out."]}, "run_times": {"this_calculation": ["revPBE relaxation in a fixed cell for the elastic constants, 2 runs (1 atom, 24×24×24 k-mesh, 1 step): 5 to 6 s each on 16 vCPUs (Intel Xeon).", "revPBE relaxation in a fixed cell for the elastic constants, 2 runs (1 atom, 24×24×24 k-mesh, 1 step): 22 to 26 s each on 4 vCPUs (Intel Xeon).", "Together these used 6.1 vCPU-minutes."]}}